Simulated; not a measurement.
{"formula": "AgInGeTe4", "space_group": "I-4", "property": "refractive index and optical absorption", "method": {"name": "r²SCAN with spin–orbit coupling, by independent particles, with the shift that would give HSE06's gap without the coupling, and without excitons, local fields or phonons", "program": "dft", "known_error": "In our tests it missed 15 measured gaps of compounds of Tl, Pb or Bi by 0.4 eV on average, mostly too low, and eight refractive indices were 4% too high."}, "notes": ["Each transition is smeared by 0.1 eV, which limits how well an onset is placed.", "The onsets share the error of HSE06's gap. In our tests on 80 compounds of Cu or Ag, HSE06 missed the measured gap by 0.35 eV on average, and was usually too narrow.", "The remaining notes are on the crystal's structure and ground state.", "r²SCAN+rVV10 puts Cu's and Ag's filled d levels too high, so such a compound's gap is typically 0.6 to 1.1 eV too narrow, and can close.", "With spin–orbit coupling a gap in r²SCAN+rVV10 is usually too narrow, so it needn't be nearer the real one than the gap without."], "values": {"refractive_index_at_long_wavelengths": 3.29, "electronic_permittivity": 10.8, "refractive_index_at_589_nm": 3.82, "refractive_index_at_589_nm_by_polarisation": {"across c": 3.87, "along c": 3.72}, "birefringence_at_long_wavelengths": 0.023, "birefringence_at_589_nm": 0.149, "abbe_number": null, "onset_of_direct_absorption_at_1_per_μm_eV": 1.29, "onset_above_band_gap_eV": 0.18, "onset_of_direct_absorption_at_10_per_μm_eV": 1.78, "direct_absorption_at_589_nm_per_μm": 28, "efficiency_of_an_ideal_solar_cell_0.5_μm_thick_by_direct_absorption_percent": 27.8}, "structure": {"cell": {"a": 6.145, "c": 11.901}, "sites": [["Ag", "2a", 0, 0, 0], ["In", "2c", 0, 0.5, 0.25], ["Ge", "2b", 0, 0, 0.5], ["Te", "8g", 0.2054, 0.2677, 0.6329]], "relaxed_in": "r²SCAN+rVV10", "starting_structure": "a guess, made by putting other elements into another crystal's structure, and relaxing or resizing it with learned potentials"}, "ground_state": {"method": "r²SCAN+rVV10", "program": "dft", "energy_above_hull_meV_per_atom": 0, "magnetic_order": "none"}, "notes_on_the_results": {"notes": ["Every transition is moved up by 0.36 eV, which without the coupling would make the least direct gap 1.44 eV, as in HSE06. The coupling narrows r²SCAN's least direct gap by 0.26 eV, to 0.82 eV, which the shift makes 1.18 eV. It narrows r²SCAN's band gap by 0.23 eV, and the same change turns the 1.35 eV in HSE06 into 1.11 eV.", "The polarisations' onsets lie close together: their spread, from where one reaches 1 per μm to where all do, is 0.03 eV.", "Up to 8 eV, the mean ε₂, smoothed, has peaks of 10 at 2.2 eV, 11 at 3.9 eV and 12 at 4.8 eV.", "Light of 589 nm lies above the direct gap, so the index there is the real part of a complex one, which we haven't tested and which can change fast with the wavelength. The mean index doesn't rise from 656 nm to 486, where it is 4.26 and 3.33, so it has no Abbe number.", "Sunlight (AM1.5G) offers 44.0 mA/cm² above the band gap of 1.11 eV, of which a film 500 nm thick on a mirror, with no reflection at its front, absorbs 37.0 by direct transitions. With only the radiative loss of a perfect absorber with that gap, a film's efficiency would be 27.8%.", "Without the coupling, by the same functional and shift, absorption would reach 1 per μm at 1.51 eV, which is 0.16 eV above its band gap of 1.35 eV; at 589 nm the absorption would be 33 per μm and the index 4.18; a film's efficiency would be 27.9%."]}, "run_times": {"this_property": ["r²SCAN single point, 2 runs (7 atoms): 10 s (4×4×4 k-mesh) and 28 s (200 k-points) on 4 vCPUs (AMD EPYC).", "r²SCAN single point with band energies, 2 runs (7 atoms, 5×5×5 k-mesh): 14 s (bands at 6 k-points) and 27 s (bands at 87 k-points) on 4 vCPUs (AMD EPYC).", "HSE06 single point with band energies (7 atoms, 75 k-points, bands at 2 k-points): 72 s on 16 vCPUs (Intel Xeon).", "HSE06 single point (7 atoms, 75 k-points): 54 s on 16 vCPUs (AMD EPYC).", "r²SCAN+SOC single point with band energies (7 atoms, 75 k-points, with a search for the band edges over many further k-points): 27 s on 16 vCPUs (AMD EPYC).", "r²SCAN+SOC single point with independent-particle optics (7 atoms, 128 k-points, 3,456-point k-mesh for the optics, 80 empty bands): 34 min on 16 vCPUs (AMD EPYC).", "r²SCAN single point with independent-particle optics (7 atoms, 128 k-points, 3,456-point k-mesh for the optics, 40 empty bands): 2.7 min on 16 vCPUs (AMD EPYC).", "r²SCAN single point with independent-particle optics (7 atoms, 128 k-points, 40 empty bands): 2.6 min on 4 vCPUs (AMD EPYC).", "Together these used 11 vCPU-hours."]}}